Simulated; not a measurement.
{"formula": "Ta2O5", "space_group": "C2/c", "property": "point defect", "of": {"defect": "P on O's site", "site": ["O", "8f", 0.1103, 0.4452, 0.975]}, "method": {"name": "r²SCAN supercell at one k-point, searched from several starting structures in PBEsol, relaxed in VASP, given its energies by single points in our DFT code, corrected for its size, and set against HSE06's band edges, with VASP's changes of energy in a larger supercell of 168 atoms", "program": "VASP 6.6.1 for the supercells' structures, with our DFT code for their energies, our DFT code for the band edges and the permittivity, and pydefect 0.10.1 for the correction", "known_error": "This sort of defect wasn't checked systematically, but donors' levels deeper than 0.1 eV were 0.4 eV from measured ones on average, and anion vacancies' 0.6 eV; formation energies were 0.5 eV off for Schottky and Frenkel pairs, nearly all in halides, and a like calculation of neutral oxygen vacancies was 0.8 eV off; those tests had no larger supercell. All those tests but the oxygen vacancies' had VASP's energies for the supercells, and not our DFT code's. The cells weren't relaxed again in our DFT code, which would usually change the energies only slightly."}, "notes": ["The remaining notes are on the crystal's structure and ground state.", "In a wide-gap oxide of Ti, V, Nb, Ta, Mo or W, the gap in r²SCAN is typically 0 to 15% below the measured edge of absorption, by our tests."], "caution": "Some of these results are doubtful; see the notes after them.", "structure": {"cell": {"a": 12.82, "b": 4.867, "c": 5.534, "beta": 103.83}, "sites": [["Ta", "8f", 0.1403, 0.2463, 0.2653], ["O", "4e", 0, 0.1032, 0.25], ["O", "8f", 0.1103, 0.4452, 0.975], ["O", "8f", 0.2049, 0.0707, 0.6276]], "relaxed_in": "r²SCAN", "starting_structure": "a calculated one from the Open Quantum Materials Database"}, "values": {"host_band_gap_eV": 4.69, "stable_charges": [3, -1], "further_charges_may_be_stable": true, "transition_levels": [{"charges": "+3/-1", "above_valence_band_eV": 3.66, "below_conduction_band_eV": 1.04}], "formation_energy_with_fermi_level_at_valence_band_top_eV": {"+3": -6.96, "+2": -3.04, "+1": 0.55, "-1": 7.67}, "formation_energy_with_fermi_level_in_mid_gap_eV": null, "growth_for_these_energies": {"favours_the_defect": "most", "chemical_potentials_from_elements_at_0_K_eV": {"P": -0.23, "O": -3.59}, "in_equilibrium_with": ["solid TaP from the Materials Project", "solid Ta₉O₂₁(PO₄) from the Materials Project"]}}, "ground_state": {"method": "r²SCAN", "program": "our DFT code", "energy_above_hull_meV_per_atom": 0, "magnetic_order": "none"}, "notes_on_the_results": {"notes": ["Charges from +3 to −1 were calculated, in a supercell of 70 atoms whose images lie 9.7 Å apart. There, at one mean-value k-point, away from Γ, VASP relaxed 102 defect structures with PBEsol, and then, with r²SCAN, the best at each charge that the defect held. A relaxation stops, often at its first step in the second functional, once it is predicted to gain under 4 meV more in the first or 8 meV in the second, and that gain is counted. One that runs out of steps may have up to 50 meV left. The size correction (after Kumagai and Oba) uses a static permittivity of 20 to 47 by axis. Each of three sites of O had its own search through the charges. The numbers here are for the site O2, on which the defect costs least in r²SCAN, to within 0.05 eV, at a charge of +3.", "Aligned by the mean electrostatic potential, HSE06's valence-band top lies 0.72 eV below r²SCAN's, and its conduction-band bottom 0.33 eV above r²SCAN's, whose gap is 3.64 eV with the supercell's settings. These values leave out spin–orbit coupling, which narrows the ground state's gap by 0.04 eV. Unless it is said below, a deep level stays put while those edges move, so its depth changes by that edge's shift.", "The formation energies and levels are from single points in our DFT code with r²SCAN, at the same k-point, on the structures that VASP relaxed: the perfect cell's and the defect's at charges of +3, +2, +1, 0 and −1, and also as the trapped electron distorts it. The elements' energies are our DFT code's too, as the chemical potentials are. The structures, the spins, the orbitals that decide which states count and the changes in the larger supercell are VASP's. So are r²SCAN's own gap and band edges above. Any other structure's energy is VASP's, plus the two codes' difference at the nearest of those charges.", "With r²SCAN, VASP also relaxed the states that are stable or nearly so in a larger supercell, of 168 atoms whose images lie 12.8 Å apart, and corrected them likewise. That changed their energies by +0.19 eV at +3, +0.10 eV at +2, +0.05 eV at +1, −0.01 eV at 0 and −0.03 eV at −1. The results include those changes, while the structures and any other state's energy are the first cell's. Counting from the valence-band top, the first cell alone gave (+3/−1) at 3.71 eV. A still larger cell might move the formation energy by up to as much again, either way.", "The level (+3/−1) takes more than one electron at once (negative U), and there the charge +2 lies 0.26 eV higher, +1 lies 0.20 eV higher and 0 lies 0.48 eV higher with its electron self-trapped (and its self-interaction taken out).", "At a charge of −1, it has 2 Ta at 2.24 to 2.38 Å and 1 O at 2.65 Å, where O had 2 Ta at 1.84 to 1.99 Å, and lies 0.8 Å off the site. At a charge of +3, it has 2 O at 1.61 to 1.67 Å, where O had 2 Ta at 1.84 to 1.99 Å (of which 2 Ta are now 2.52 to 2.91 Å away), and lies 1.4 Å off the site, and one Ta atom has moved 1.5 Å away from the defect's site.", "At a charge of +1 it or the atoms near it can rearrange, but the best such structure that was found misses being stable by 0.20 eV where it comes nearest: it has 1 O at 1.70 Å, where O had 2 Ta at 1.84 to 1.99 Å (of which 2 Ta are now 2.34 to 2.46 Å away), and lies 0.8 Å off the site.", "The levels on the other sites are only for information, and are from r²SCAN's energies in the first supercell, counted from HSE06's valence-band top. On O1 it costs 1.19 eV more in mid-gap, and has (+3/−1) at 3.22 eV. On O3 it costs 1.04 eV more in mid-gap, and has (+3/+1) at 3.44 eV; (+1/−1) unsettled at 3.74 eV. So a lower state on another site may have been missed.", "These further numbers aren't settled. The distortion that traps the electron costs 0.71 eV, so that its light would peak at 3.23 eV.", "These numbers aren't settled, and are only for information. In mid-gap the formation energy came out at 0.08 eV.", "With the Fermi level at the valence-band top, the formation energy is 4.49 eV at a charge of 0. By these runs that charge is never stable.", "O₂ is taken as no richer than at 1000 K and 1 bar, and all else is at 0 K. With the Fermi level less than 2.32 eV above the valence-band top its energy is below zero, so it would form until it had pushed the Fermi level back.", "No charge more positive than +3 was calculated, though it may reach one, so a level may be missing, and the formation energy too high. Only the nearest neighbours are listed, so longer bonds may be left out. An element's sites are numbered in the order in which the structure lists them. In such a compound of Ta, HSE06's gap may be too wide as well as too narrow, and the levels' depths err with it. The edges' error also passes into the formation energies of charged states, and of those with a shallow or localised carrier.", "The functionals r²SCAN and HSE06 agree that this defect can turn positive (a donor level) or negative (an acceptor level), and that it is stable at a charge of +3 and −1. A level counts here however deep it is, and needn't dope the crystal. Further charges may be stable in each. The one level that can be compared is (+3/−1): r²SCAN and HSE06 put it 78% and 80% of the way up their gaps, and differ by 2% of the gap. These results aren't independent: the hybrid starts from r²SCAN's structures and spins and tries no other charge, and r²SCAN takes HSE06's band edges. The defect wasn't calculated in DD-RSH-CAM. The programs differ too, since r²SCAN's energies are our DFT code's and a hybrid's are VASP's, which can account for part of any disagreement. In r²SCAN, the two programs put this defect's levels up to 0.03 eV apart, or 0.6% of the gap."]}, "run_times": {"this_property": ["Our DFT code, r²SCAN single point, 8 runs: from 4 s (14 atoms, 60 k-points) to 45 s (70 atoms, 1 k-point, spin-polarised) on 4 vCPUs, summing to 3.3 min.", "Our DFT code, HSE06 single point with band energies (14 atoms, 36 k-points, bands at 7 k-points): 61 s on 16 vCPUs (AMD EPYC).", "Our DFT code, r²SCAN single point with band energies, 2 runs (14 atoms, 120 k-points): 8 s (bands at 4 k-points) and 30 s (bands at 15 k-points) on 4 vCPUs.", "Our DFT code, r²SCAN DFPT Γ-point phonons, permittivity and Born charges with their ground state (14 atoms, 60 k-points, further k-points of its own for the field's response): 23 s on 16 vCPUs (AMD EPYC).", "pydefect, finite-size charge corrections, 123 runs: 1 to 5 s each on 4 vCPUs (AMD EPYC), summing to 3.8 min.", "Its runs, timed or not, include those on the perfect crystal, and any on an element, but not those behind its hull of competing phases."]}}